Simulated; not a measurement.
{"formula": "BaIn2Se4", "space_group": "Fddd", "property": "effective masses", "method": {"name": "r²SCAN+rVV10 without spin–orbit coupling or phonons, as the bare bands' conductivity masses, averaged over each edge's carriers at 300 K", "program": "The DFT code and BoltzTraP2 26.3.1", "known_error": "In our tests against HSE06 with spin–orbit coupling, r²SCAN's mean masses were 8% off for the electrons of 12 semiconductors and 13% off for the holes of nine, which were mostly too light."}, "notes": ["A carrier's mass is the harmonic mean over directions.", "The distance to the next band is the least at one k-point, among the states within 0.1 eV of the edge.", "Spin–orbit coupling on its heavy atoms can change the masses markedly.", "The remaining notes are on the crystal's structure and ground state.", "The gap in r²SCAN+rVV10 is typically 20 to 30% too narrow, by our tests."], "values": {"electron_mass_mₑ": 0.26, "electron_masses_by_direction_mₑ": {"along a": 0.17, "along c": 0.35, "along b": 0.36}, "electron_density_of_states_mass_mₑ": 0.26, "effective_density_of_conduction_states_at_300_K_per_cm3": 3.4e+18, "conduction_bottom_at": "Γ", "distance_to_the_next_conduction_band_eV": 0.38, "hole_mass_mₑ": 1.3, "hole_masses_by_direction_mₑ": {"along c": 1.0, "along a": 1.1, "along b": 2.9}, "hole_density_of_states_mass_mₑ": 2.7, "effective_density_of_valence_states_at_300_K_per_cm3": 1.1e+20, "valence_top_at": "Γ", "distance_to_the_next_valence_band_eV": 0.0}, "structure": {"origin_choice": 2, "cell": {"a": 13.639, "b": 22.529, "c": 22.768}, "sites": [["Ba", "8a", 0.125, 0.125, 0.125], ["Ba", "8b", 0.125, 0.125, 0.625], ["Ba", "16g", 0.125, 0.125, 0.3726], ["In", "32h", 0.0868, 0.3043, 0.2498], ["In", "32h", 0.1245, 0.2613, 0.7507], ["Se", "32h", 0.001, 0.25, 0.3372], ["Se", "32h", 0.0014, 0.2504, 0.6633], ["Se", "32h", 0.0043, 0.0927, 0.2488], ["Se", "32h", 0.0166, 0.0853, 0.7512]], "relaxed_in": "r²SCAN+rVV10", "starting_structure": "a calculated one from the Materials Project"}, "ground_state": {"method": "r²SCAN+rVV10", "program": "dft", "energy_above_hull_meV_per_atom": 0, "magnetic_order": "none"}, "notes_on_the_results": {"notes": ["Two bands meet at the valence top, to within 5 meV."]}, "run_times": {"this_property": ["r²SCAN+rVV10 single point with band energies, 6 runs (56 atoms, 9 k-points): from 36 s (bands at 12 k-points) to 8.7 min (bands at 320 k-points) on 16 vCPUs (AMD EPYC), summing to 35 min.", "BoltzTraP2, band interpolation and Boltzmann transport (56 atoms, 14 bands, 559 irreducible k-points): 6 s on 4 vCPUs (AMD EPYC).", "Together these used 9.2 vCPU-hours."]}}